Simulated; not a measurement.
{"formula": "La3CuSiS7", "space_group": "P6_3", "property": "point defect", "of": {"defect": "Si vacancy"}, "method": {"name": "HSE06 supercell at one k-point, with the atoms held where r²SCAN left them after a search in PBEsol, and corrected for its size", "program": "VASP 6.6.1, with our DFT code for the band gap and the permittivities, and pydefect 0.10.1 for the correction", "known_error": "This sort of defect wasn't checked systematically, but donors' levels deeper than 0.1 eV were 0.3 eV from measured ones on average, and anion vacancies' 0.5 eV."}, "notes": ["Charges from +2 to −4 were calculated, in a supercell of 48 atoms whose images lie 10.4 Å apart. There, at one mean-value k-point, away from Γ, VASP relaxed 46 defect structures with PBEsol, and then, with r²SCAN, the best at each charge that the defect held. A relaxation stops, often at its first step in the second functional, once it is predicted to gain under 4 meV more in the first or 8 meV in the second, and that gain is counted. One that runs out of steps may have up to 50 meV left. The size correction (after Kumagai and Oba) uses a static permittivity of 14.1 to 15.8 by axis.", "At a charge of −2 or above, the vacancy's holes can bond the anions around it in many ways. So further starting structures brought those anions together, or moved one towards the empty site. The most promising new structures, if any, were also relaxed in r²SCAN, and count where it finds them clearly lower. A still lower one isn't ruled out. Much of the conduction-band bottom lies on La, whose 4f levels r²SCAN misplaces, so the defect's levels are less sure than usual.", "The remaining notes are on the crystal's structure and ground state.", "r²SCAN puts Cu's and Ag's filled d levels too high, so such a compound's gap is typically 0.6 to 1.1 eV too narrow, and can close."], "caution": "Some of these results are doubtful; see the notes after them.", "values": {"host_band_gap_eV": 2.67, "stable_charges": [2, 0, -2, -4], "further_charges_may_be_stable": true, "transition_levels": [{"charges": "+2/0", "above_valence_band_eV": 0.98, "below_conduction_band_eV": 1.69}, {"charges": "0/-2", "above_valence_band_eV": 1.46, "below_conduction_band_eV": 1.22}, {"charges": "-2/-4", "above_valence_band_eV": 2.06, "below_conduction_band_eV": 0.61}]}, "structure": {"cell": {"a": 10.358, "c": 5.851}, "sites": [["La", "6c", 0.1233, 0.3568, 0], ["Cu", "2a", 0, 0, 0.0223], ["Si", "2b", "1/3", "2/3", 0.4138], ["S", "2b", "1/3", "2/3", 0.7732], ["S", "6c", 0.0843, 0.2466, 0.5135], ["S", "6c", 0.1161, 0.5899, 0.2752]], "relaxed_in": "r²SCAN", "starting_structure": "a calculated one from the Materials Project"}, "ground_state": {"method": "r²SCAN", "program": "our DFT code", "energy_above_hull_meV_per_atom": 0, "magnetic_order": "none"}, "notes_on_the_results": {"notes": ["VASP then ran HSE06 on eight of the defect's structures and on the perfect cell, with the atoms held. Those are the states that were stable in r²SCAN or might become so, and the hybrid hasn't tested any other charge. The valence-band top is the perfect cell's highest level, moved by r²SCAN's step from its k-point to the true top, and the gap of 2.7 eV is HSE06's by our DFT code.", "As the Fermi level rises through the gap, the defect's charge goes from +2 to 0, then −2, then −4. (+2/0) lies 0.98 eV above the valence-band top and 1.69 eV below the conduction-band bottom. It takes more than one electron at once (negative U), and there the charge +1 lies 0.21 eV higher. (0/−2) lies 1.46 eV above the valence-band top and 1.22 eV below the conduction-band bottom. It takes more than one electron at once (negative U), and there the charge −1 lies 0.52 eV higher. (−2/−4) lies 2.06 eV above the valence-band top and 0.61 eV below the conduction-band bottom. It takes more than one electron at once (negative U), and there the charge −3 lies 0.58 eV higher.", "Counting from the valence-band top, the study from r²SCAN's energies, in the same gap, has (+2/0) at 0.95 eV; (0/−2) at 1.33 eV; (−2/−4) at 1.94 eV.", "At a charge of −4, its 4 nearest S (at first 2.10 to 2.14 Å away) move about 0.25 Å outwards. At a charge of −2, one S atom nearby moves 1.3 Å, and then has 1 S at 2.08 Å. At a charge of 0, one S atom nearby moves 1.6 Å towards the site, and then has 2 S at 2.07 Å. At a charge of +2, one S atom nearby moves 2.1 Å, into the empty site, and then has 3 S at 2.03 to 2.08 Å.", "At a charge of +2 it has in effect become S on Si's site beside a vacancy of S. No barrier to that change was calculated, so a plain vacancy may persist, with other levels. Only the nearest neighbours are listed, so longer bonds may be left out.", "The study in r²SCAN has these doubts, which the hybrid hasn't tested. With the Fermi level at the conduction-band bottom, Cu on Si's site and a distant vacancy of Cu together cost 1.5 eV less, so there this vacancy may turn into such a pair.", "HSE06 often makes so wide a gap too narrow, by a few tenths of an eV or, in the widest, by over 2 eV, so levels may lie further from one edge or both than is given, and one just inside the true gap may be missed."]}, "run_times": {"this_property": ["Our DFT code, r²SCAN single point (24 atoms, 36 k-points): 25 s on 4 vCPUs (AMD EPYC).", "Our DFT code, HSE06 single point with band energies (24 atoms, 36 k-points, bands at 2 k-points): 3.6 min on 32 vCPUs (AMD EPYC).", "Our DFT code, r²SCAN single point with band energies (24 atoms, 45 k-points, bands at 4 k-points): 33 s on 4 vCPUs (AMD EPYC).", "Our DFT code, r²SCAN DFPT Γ-point phonons, permittivity and Born charges with their ground state (24 atoms, 45 k-points, further k-points of its own for the field's response): 2.7 min on 16 vCPUs (AMD EPYC).", "pydefect, finite-size charge corrections, 59 runs: 1 to 5 s each on 4 vCPUs, summing to 2.6 min.", "Its runs, timed or not, include those on the perfect crystal, and the semilocal search for the defect's structures."]}}